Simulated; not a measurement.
{"formula": "NaYGeO4", "space_group": "Pnma", "property": "Bader charges", "method": {"name": "r²SCAN, with Bader's analysis of the density", "program": "our DFT code", "known_error": "In our tests on over 100 crystals, our DFT code's and VASP's mean charges of an element differed by 0.01 e in the median, and by about 0.3 e at most, in perchlorates, where our DFT code's match a calculation with all the electrons."}, "notes": ["A Bader charge is not an oxidation state: in a salt it's usually smaller, and in an alloy it also counts how the atoms share the space.", "Our own script averages the atoms' charges, and gives any maximum of the density on a bond between two like atoms of a non-metal or metalloid to those atoms.", "The remaining notes are on the crystal's structure and ground state.", "The gap in r²SCAN is typically 20 to 30% too narrow, by our tests."], "values": {"mean_charges_e": {"Na": 0.88, "Y": 2.29, "Ge": 2.41, "O": -1.39}, "mean_basin_volumes_Å3": {"Na": 8.3, "Y": 12.9, "Ge": 8.0, "O": 16.9}}, "structure": {"cell": {"a": 11.407, "b": 6.445, "c": 5.262}, "sites": [["Na", "4a", 0, 0, 0], ["Y", "4c", 0.2226, 0.25, 0.4979], ["Ge", "4c", 0.4037, 0.25, 0.0569], ["O", "4c", 0.0461, 0.25, 0.3226], ["O", "4c", 0.3906, 0.25, 0.7297], ["O", "8d", 0.1726, 0.5423, 0.7098]], "relaxed_in": "r²SCAN", "starting_structure": "a calculated one from the Materials Project"}, "ground_state": {"method": "r²SCAN", "program": "our DFT code", "energy_above_hull_meV_per_atom": 0, "magnetic_order": "none"}, "run_times": {"this_property": ["Our DFT code, r²SCAN single point with Bader charges (28 atoms, 108 k-points): 13 s on 16 vCPUs (AMD EPYC)."]}}